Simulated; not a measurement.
{"formula": "Bi2ZnTiO6", "space_group": "P4mm", "property": "band gap", "method": {"name": "HSE06, without phonons or spin–orbit coupling, but for the values that name the coupling", "program": "dft", "known_error": "In our tests on 25 oxides of early transition metals to which it gave 2 to 4 eV, HSE06 missed the measured gap, mostly an edge of absorption, by 0.4 eV on average, and was usually too wide."}, "notes": ["The change that spin–orbit coupling makes to the gap is from HSE06 made self-consistent with it."], "structure": {"cell": {"a": 5.257, "c": 4.869}, "sites": [["Bi", "2c", 0.5, 0, 0], ["Zn", "1a", 0, 0, 0.4471], ["Ti", "1b", 0.5, 0.5, 0.4179], ["O", "1a", 0, 0, 0.8335], ["O", "1b", 0.5, 0.5, 0.7812], ["O", "4d", 0.257, 0.257, 0.2765]], "relaxed_in": "r²SCAN", "starting_structure": "a calculated one from the Alexandria database"}, "values": {"band_gap_eV": 2.57, "gap_type": "indirect", "valence_top_at": "M", "conduction_bottom_at": "Z", "least_direct_gap_eV": 3.39, "least_direct_gap_at": "M", "band_gap_with_spin_orbit_eV": 2.25, "least_direct_gap_with_spin_orbit_eV": 2.99}, "ground_state": {"method": "r²SCAN", "program": "dft", "energy_above_hull_meV_per_atom": 60, "band_gap_eV": 1.93, "band_gap_with_spin_orbit_eV": 1.64, "magnetic_order": "none"}, "notes_on_the_results": {"notes": ["The remaining notes are on the crystal's structure and ground state.", "Another structure of this formula, one from the Materials Project in space group Cm, lies 25 meV per atom below the crystal."]}, "run_times": {"this_property": ["HSE06 single point with band energies, 2 runs (10 atoms): 12 s (36 k-points, bands at 2 k-points) and 35 s (5×5×5 k-mesh, bands at 5 k-points) on 16 vCPUs (Intel Xeon).", "HSE06+SOC single point with band energies (10 atoms, 36 k-points, bands at 2 k-points): 87 s on 16 vCPUs (Intel Xeon).", "Together these used 36 vCPU-minutes."]}}